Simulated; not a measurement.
{"formula": "URhGe2", "space_group": "Immm", "property": "altermagnetism and spin splitting", "method": {"name": "r²SCAN", "program": "dft", "known_error": "Its classing of a given order agreed with a second analysis for all 137 antiferromagnets in our tests, so it is as sure as the calculated order and structure."}, "notes": ["These values belong to the calculated collinear order, which may well not be the real one, and another order would have others.", "The values leave out spin–orbit coupling.", "The remaining notes are on the crystal's structure and ground state.", "A partly filled 5f shell has several states in r²SCAN, and a calculation can end in one that is up to 0.1 eV per atom above the lowest, with another gap and another ranking of the magnetic orders. In our tests, r²SCAN's volumes for metals with moments on uranium ran from 4% too small to 7% too large.", "The moments on uranium are the spins alone, without the orbital moment, which opposes the spin and is usually as large or larger. The real moments on uranium, and their order, may be quite different, and in many such metals they vanish.", "DFT can miss strong correlation in the 5f bands of uranium, so the real states at the Fermi level may be quite different.", "r²SCAN can give a metal moments that are too large, or that the real one lacks, and can choose the wrong order."], "caution": "The crystal's structure or ground state is in some doubt; see the notes after the results.", "values": {"is_altermagnet": false, "largest_spin_moment_within_a_sphere_μB": 2.48}, "structure": {"cell": {"a": 4.301, "b": 8.85, "c": 16.125}, "sites": [["U", "4g", 0, 0.2426, 0], ["U", "4i", 0, 0, 0.2074], ["Rh", "8l", 0, 0.2475, 0.3552], ["Ge", "4i", 0, 0, 0.4241], ["Ge", "4j", 0.5, 0, 0.0757], ["Ge", "8l", 0, 0.3435, 0.1988]], "relaxed_in": "r²SCAN", "starting_structure": "a calculated one from the Materials Project"}, "ground_state": {"method": "r²SCAN", "program": "dft", "energy_above_hull_meV_per_atom": 0, "magnetic_order": "antiferromagnetic"}, "notes_on_the_results": {"notes": ["In the calculated order, spins are opposed in half of the U1–U2 pairs at 3.97 Å and in all of the U1–U1 pairs at 4.30 Å. An element's sites are numbered as they come in the structure. The real crystal's pattern can be another.", "It isn't an altermagnet, since a translation takes one spin's atoms to the other's, which makes the two spins' bands the same at every k-point. None of the orders that were searched is one.", "The remaining notes are on the crystal's structure and ground state.", "In its magnetic order, a distortion strains the crystal by up to 0.8% and shifts atoms by up to 0.05 Å, which is averaged out in the structure that is given."]}}